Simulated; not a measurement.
{"formula": "TlNpVCl6", "space_group": "P-31c", "property": "altermagnetism and spin splitting", "method": {"name": "r²SCAN+U (U = 1 eV on Np and 1 eV on V)", "program": "dft", "known_error": "Its classing of a given order agreed with a second analysis for all 137 antiferromagnets in our tests, so it is as sure as the calculated order and structure."}, "notes": ["These values belong to the calculated collinear order, which may well not be the real one, and another order would have others.", "The values leave out spin–orbit coupling.", "The remaining notes are on the crystal's structure and ground state.", "The moments on neptunium are the spins alone, without the orbital moment, which opposes the spin and is usually as large or larger. The real moments on neptunium, and their order, may be quite different, or they may vanish.", "In our tests on five chlorides and bromides, the gap in r²SCAN with a U was up to 1.5 eV too narrow.", "r²SCAN+U can choose the wrong magnetic order, or give one to a crystal that really has none."], "caution": "The crystal's structure or ground state is in some doubt; see the notes after the results.", "structure": {"cell": {"a": 6.872, "c": 13.86}, "sites": [["Tl", "2b", 0, 0, 0], ["Np", "2c", "1/3", "2/3", 0.25], ["V", "2d", "2/3", "1/3", 0.25], ["Cl", "12i", 0.0279, 0.3783, 0.6443]], "relaxed_in": "r²SCAN+U (U = 1 eV on Np and 1 eV on V)", "starting_structure": "a calculated one from the Alexandria database"}, "values": {"is_altermagnet": false, "largest_spin_moment_within_a_sphere_μB": 3.69}, "ground_state": {"method": "r²SCAN+U", "program": "dft", "energy_above_hull_meV_per_atom": 58, "magnetic_order": "antiferromagnetic", "kind_of_order_is_decided_in_this_method": false}, "notes_on_the_results": {"notes": ["In the calculated order, spins are opposed in all of the Np–V pairs at 3.97 Å. The real crystal's pattern can be another.", "It isn't an altermagnet, since an inversion takes one spin's atoms to the other's, which makes the two spins' bands the same at every k-point. None of the orders that were searched is one.", "The remaining notes are on the crystal's structure and ground state.", "The magnetic order is undecided, since the lowest states are too close to rank with confidence.", "The gap depends on the order: in r²SCAN+U and on the same k-points, another state, with a net moment of 1.0 μB per formula unit, has a gap that is 0.05 eV narrower."]}}